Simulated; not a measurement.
{"property": "adsorption energy", "adsorbate": "HF", "adsorbate_name": "hydrogen fluoride", "adsorbate_formula": "HF", "surface": "bare cubic TaN(100), distorted", "series": ["Adsorption of the hydrides of C, N, O and F on bare cubic TaN(100), distorted, changing the element", "Adsorption of the hydrogen halides on bare cubic TaN(100), distorted, changing the halogen", "Adsorption of fluorinating gases on bare cubic TaN(100), distorted, changing the gas", "Adsorption of HF on the bare (100) faces of cubic nitrides and carbides, changing the compound"], "definition": "The energy of the slab with one adsorbate, less those of the relaxed clean slab and the free adsorbate, so that a negative one means binding. It has no zero-point, thermal or spin–orbit term.", "method": "Plane-wave PAW DFT, with a dipole correction and Gaussian smearing of 0.2 eV, extrapolated to none. r²SCAN+rVV10 relaxed the slabs at a cutoff of 570 eV with a Γ-centred 3×3 mesh. rev-vdW-DF2, vdW-DF2 and RPBE each relaxed the lowest structure and its references again, with no search of its own (so a looser form may be lower in it) and with the slab scaled to its own lattice, at 510 eV (570 for vdW-DF2). The free adsorbate is in a box, at Γ with 0.01 eV of smearing. The DFT code's cutoffs are the middle of a smooth edge, and its single points have its search for lower electronic states. The slab's runs have no spin.", "slab": "The slab was cut from the bulk crystal, with 3 atomic layers. The lowest is held at the bulk's places. The best arrangements from annealing with the learned potential PET-MAD-S were at most 0.01 eV lower in DFT. Its cell has 48 Ta and 48 N, and one adsorbate on one side, which is 0.65 per nm².", "search": "The learned potential PET-MAD with D3 and another learned potential proposed poses from 208 starts and 48 further moves. DFT took a few steps in 21 trials, and went on to relax 13. The search was for the whole molecule, and didn't look for its reactions, whose products may lie much lower. Starts were put in contact, so a barrier may lie between the gas and a structure here.", "known_errors": "Against 5 measured energies of small molecules on RuO₂, IrO₂ and TiN, r²SCAN+rVV10 failed our check. It missed them by 0.47 eV on average (41% of their mean), mostly binding too strongly. The other methods' errors in the energies were 31% in rev-vdW-DF2, 17% in vdW-DF2 and 36% in RPBE. None of those adsorbates split or took the slab's atoms. Against the RPA on its own structures, on Cu, Ru, Mo and TiN, r²SCAN+rVV10 bound molecules more strongly by 0.42 eV on average (44%, in 38 cases), and atoms and radicals by 0.45 eV (12%, in 17). rev-vdW-DF2 did so by 21% and 13%. In 70 random cases, two searches that were at least as thorough as this one differed by over 0.05 eV in five (by up to 1.2 eV, or about 50%), and in a sixth only one of them found a minimum with the molecule whole. So a lower structure is missed in a few per cent or more. In 25 cases, 1.3 to 2 times the area moved the energy by 0.02 eV on average (1%), and 0.19 at most. On ten metallic faces two more held layers moved CO's and O's energies by 0.06 eV on average (2%), and by 0.13 at most. ", "notes": ["Real cubic TaN has vacancies. This perfect, thin slab distorts, which lifts one top N in four and lowers the energy by about 0.17 eV for each top Ta. That pattern is this cell's, not a measured one, and an adsorbate can change it.", "The energies here count from a higher, metastable form."], "outcome": "No start stayed whole when DFT relaxed it, even one that began with no bond to the surface, so there is no value for the whole adsorbate. The rest is for the lowest product of those starts or of the same at other sites, which needn't be the lowest that there is.", "energy_of_that_product_eV": {"r²SCAN+rVV10": -2.85, "rev-vdW-DF2": -2.5, "vdW-DF2": -2.84, "RPBE": -2.22}, "agreement": "The 4 functionals agree on the sign. They span 0.63 eV, or 22% of r²SCAN+rVV10's value.", "in_r²SCAN+rVV10": {"geometry": {"about": "A bond here is a distance within 0.4 Å of the sum of two covalent radii, or 0.3 Å with H.", "binding": "It is split into F (bonded to the surface's Ta) and H (bonded to the surface's Ta). Within the adsorbate 1 F–H bond opened.", "bonds_to_the_surface": {"adsorbate F to surface Ta (which had 5 N among its neighbours)": {"ang": [1.9], "bond_index_ICOBI": [0.75]}, "adsorbate H to surface Ta (which had 5 N among its neighbours)": {"ang": [1.78], "bond_index_ICOBI": [0.76]}}, "height_of_its_lowest_F_over_the_outermost_N_ang": 1.79, "largest_move_in_the_slab_but_for_H_ang": {"N": 0.43}, "shortest_distance_to_its_periodic_images_ang": 9.17}, "rVV10's_term_within_the_whole_eV": -0.08, "bader_charges_e": {"net_on_the_adsorbate's_atoms": -1.16, "at_its_closest_bonds_before_and_after": {"adsorbate F": [-0.72, -0.7], "adsorbate H": [0.72, -0.46], "surface Ta (which had 5 N among its neighbours)": [1.81, 2.24]}}, "dipole_of_the_free_adsorbate_debye": 1.79, "work_function_clean_and_covered_eV": [3.35, 3.83], "d_band_centre_of_the_clean_site_from_the_fermi_level_eV": {"Ta": 0.54}, "other_relaxed_structures": [{"binding": "It is split into F (bonded to the surface's Ta) and H (bonded to the surface's N). Within the adsorbate 1 F–H bond opened.", "energy_from_the_same_zero_eV": -2.26}], "structure": {"about": "In Å, from the slab's nearest atom, with z along the outward normal.", "cell_ang": [[12.409, 0.0, 0.0], [0.0, 12.409, 0.0], [0.0, 0.0, 22.0]], "adsorbate": ["F -3.17 0.08 1.94", "H 0.07 -0.14 1.77"], "nearest_atoms_of_the_slab": ["Ta 0.00 0.00 0.00", "Ta -2.98 0.10 0.05", "N -1.54 -1.58 0.10", "N -1.40 1.61 0.26", "N 1.60 -1.58 -0.02", "N -4.64 1.57 -0.07", "N 1.64 1.56 -0.05", "N -4.62 -1.56 -0.05", "Ta -2.97 3.00 -0.17", "Ta -0.06 -3.19 -0.17", "Ta -6.27 -0.11 -0.15", "Ta 3.28 -0.07 -0.16", "Ta -0.02 3.16 -0.18"]}}, "as_the_other_functionals_relaxed_it": {"rev-vdW-DF2": {"lattice_longer_by_percent": 0.4, "bond_from_its_F_to_Ta_ang": 1.92}, "vdW-DF2": {"lattice_longer_by_percent": 2.9, "bond_from_its_F_to_Ta_ang": 1.94}, "RPBE": {"lattice_longer_by_percent": 1.2, "bond_from_its_F_to_Ta_ang": 1.93}}, "orbital_levels_from_the_vacuum_eV": {"about": "An empty level within 1.2 eV of the vacuum is left out.", "r²SCAN+rVV10": {"free_adsorbate": {"highest_filled": -10.07}}}, "runs_below": "They are those on the slab with its adsorbate, and any that ran out of memory. The references' had like inputs, and are left out with their warnings. The first steps were stopped after six on purpose, which the DFT code can call a failure.", "run_times": ["run in the DFT code that needed more memory, 24 runs: 120 to 418 s each on 8 vCPUs (AMD EPYC, Intel Xeon).", "relaxations with a learned potential, and not DFT, 2 runs (98 atoms): 2 to 34 s each on one shared H100.", "anneals by molecular dynamics, and relaxations with a learned potential, and not DFT (98 atoms): 25 s on one shared H100.", "search for poses with the learned potential PET-MAD-S 1.6.0 and D3 (98 atoms): 365 s on 16 vCPUs (Intel Xeon).", "r²SCAN+rVV10 first steps from several poses in the DFT code, 6 runs (98 atoms): 492 to 1,497 s each on 16 vCPUs (AMD EPYC).", "r²SCAN+rVV10 relaxation, 13 runs (98 atoms): 335 to 855 s each on 16 vCPUs (AMD EPYC).", "r²SCAN+rVV10 single point, 2 runs (98 atoms): 368 to 530 s each on 16 vCPUs (AMD EPYC).", "rev-vdW-DF2 relaxation (98 atoms): 268 s on 16 vCPUs (AMD EPYC).", "rev-vdW-DF2 single point (98 atoms): 72 s on 16 vCPUs (AMD EPYC).", "vdW-DF2 relaxation (98 atoms): 327 s on 16 vCPUs (AMD EPYC).", "vdW-DF2 single point (98 atoms): 96 s on 16 vCPUs (AMD EPYC).", "RPBE relaxation (98 atoms): 378 s on 8 vCPUs (AMD EPYC).", "RPBE single point (98 atoms): 67 s on 16 vCPUs (AMD EPYC)."]}